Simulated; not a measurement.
{"formula": "InTeS2", "space_group": "R-3m", "property": "relaxed structure and formation energy", "method": {"name": "r²SCAN+rVV10", "program": "dft", "known_error": "On compounds with a large volume per atom in our tests, it missed measured formation enthalpies by 0.06 eV per atom and volumes by 1.7% on average. Its competing phases and elements may have used any of our builds. Put on one zero, their energies agreed within 0.13 meV per atom in nine of ten, but about one magnetic run in fifty ended in another state."}, "notes": ["A learned potential took the relaxation's first steps, and DFT finished it. No distortion of lower symmetry was looked for, except any that an order of spins or orbitals brings, so the crystal may be unstable against one.", "The values with spin–orbit coupling rest on a further run, with no atom moved. All the others leave it out.", "The hull is built from a list of measured and predicted phases of these elements, in the same method. Most of those were relaxed by a learned potential and then loosely by DFT, which in a few left the potential's cell as it was.", "The states at the Fermi level are averaged over about 0.1 eV.", "The formation energy is relative to fcc In, trigonal Te and orthorhombic S₈.", "Our list of phases has no other structure of this formula, so none was compared.", "This is the lowest state found from five collinear starts."], "values": {"formation_energy_eV_per_atom": -0.397, "energy_above_hull_meV_per_atom": 86, "cohesive_energy_eV_per_atom": 3.22, "band_gap_eV": 0.0, "states_at_fermi_level_per_eV_per_atom": 0.33, "unenhanced_sommerfeld_coefficient_mJ_per_K2_per_mol_of_atoms": 0.78, "density_g_per_cm3": 5.06, "volume_Å3_per_atom": 25.16, "magnetic_order": "none", "formation_energy_with_spin_orbit_eV_per_atom": -0.401, "band_gap_with_spin_orbit_eV": 0.0, "states_at_fermi_level_with_spin_orbit_per_eV_per_atom": 0.35, "dimensions_of_bonding": 3, "is_polar": false, "nearest_neighbours_Å": {"In–S": 2.61, "Te–S": 2.62}, "neighbours": {"In": "6 S at 2.61 Å [InS₆ octahedron]", "Te": "2 S at 2.62 Å (180° apart)", "S": "3 In at 2.61 Å and 1 Te at 2.62 Å"}, "shortest_distances_of_other_pairs_Å": {"In–In": 3.79}, "lowest_mixture_of_other_formulas": [{"formula": "In2S3", "space_group": "I4_1/amd", "share_of_atoms": 0.625, "formation_energy_eV_per_atom": -0.772, "structure_is_from": "the Materials Project"}, {"formula": "Te", "share_of_atoms": 0.25}, {"formula": "S", "share_of_atoms": 0.125}], "energy_above_that_mixture_meV_per_atom": 86}, "structure": {"cell": {"a": 3.785, "c": 24.329}, "sites": [["In", "3a", 0, 0, 0], ["Te", "3b", 0, 0, 0.5], ["S", "6c", 0, 0, 0.3922]], "relaxed_in": "r²SCAN+rVV10", "before_relaxation": {"source": "a calculated one from the Alexandria database", "space_group": "R-3m", "cell": {"a": 3.842, "c": 24.499}, "sites": [["In", "3a", 0, 0, 0], ["Te", "3b", 0, 0, 0.5], ["S", "6c", 0, 0, 0.3922]]}}, "notes_on_the_results": {"notes": ["Through its 6 S, In shares edges with 6 In. That count leaves out Te."]}, "run_times": {"relaxation_and_ground_state": ["The learned potential PET-MAD, first guess at the structure, which DFT may not use (4 atoms): 9 s on 4 vCPUs (AMD EPYC).", "r²SCAN+rVV10 single point, 6 runs: from 6 s (4 atoms, 432 k-points, spin-polarised, light settings) to 10 s (8 atoms, 196 k-points, spin-polarised, light settings) on 4 vCPUs (AMD EPYC), summing to 43 s.", "r²SCAN+rVV10 single point, 2 runs (8 atoms, 196 k-points, spin-polarised, light settings): 7 s each on 16 vCPUs (AMD EPYC).", "r²SCAN+rVV10 relaxation (4 atoms, 400 k-points, 6 steps): 11 s on 4 vCPUs (AMD EPYC).", "r²SCAN+rVV10 relaxation, 3 runs (4 atoms, 2,700 k-points, 4 steps): from 14 s to 21 s (spin-polarised) on 16 vCPUs (AMD EPYC), summing to 56 s.", "r²SCAN+rVV10 single point with band energies (4 atoms, 512 k-points, bands at 267 k-points): 12 s on 4 vCPUs (AMD EPYC).", "r²SCAN+rVV10 single point with density of states (4 atoms, 1,350 k-points): 12 s on 4 vCPUs (AMD EPYC).", "r²SCAN+rVV10+SOC single point with density of states (4 atoms, 1,350 k-points): 15 s on 16 vCPUs (AMD EPYC).", "Together these used 28 vCPU-minutes."]}}